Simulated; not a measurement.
{"formula": "PbTe", "space_group": "Fm-3m", "property": "the optical frequencies, with the atoms that move in each", "method": {"name": "lattice dynamics at Γ, starting from the crystal as relaxed in vdW-DF2", "program": "VASP 6.6.1", "run_in": "vdW-DF2", "as_run": ["VASP calculated the vibrations at Γ from displacements in vdW-DF2, for the relaxed crystal."], "by_quantity": ["highest phonon at Γ without LO–TO splitting: vdW-DF2; negative for an imaginary frequency, so the structure is unstable in this method"], "in_general": "The harmonic frequencies at the zone centre of the primitive cell are calculated in the ground state's own method and magnetic order, for a metal or an insulator. They leave out the longitudinal shift, anharmonicity and the rest of the zone, so they can't show that a crystal is stable. Against 15 or more crystals' measurements, r²SCAN's and HSE06's highest frequency was typically 2 or 3% off, more if soft. Our DFT code gives the force constants, or VASP the forces on displaced atoms, from which our own scripts take them. The scripts impose the crystal's symmetry and the acoustic sum rule, and find the modes.", "caveats": ["An imaginary frequency means that in vdW-DF2 the crystal would distort along that vibration."]}, "notes": ["VASP calculated the vibrations at Γ from displacements in vdW-DF2, for the relaxed crystal."], "caution": "Some of these results are doubtful; see the notes after them.", "values": {"lowest_optical_vibration_at_Γ_in_cm⁻¹": -32, "highest_vibration_at_Γ_without_the_longitudinal_shift_in_cm⁻¹": -32}, "structure": {"cell": {"a": 6.794}, "sites": [["Pb", "4a", 0, 0, 0], ["Te", "4b", 0.5, 0.5, 0.5]], "relaxed_in": "vdW-DF2", "starting_structure": "a measured one from the Crystallography Open Database"}, "notes_on_the_results": {"notes": ["Optical vibrations at Γ in cm⁻¹: 32i (×3). Its kinetic energy is 62% Te and 38% Pb. In a polar crystal these are the transverse frequencies.", "An imaginary frequency means that in vdW-DF2 the crystal would distort along that vibration. Moving the atoms along the vibration at 32i cm⁻¹ would lower the space group to I4mm, R3m or Imm2, or further, depending on how its components are combined.", "With an imaginary vibration, no element's frequency in step with its copies is given, nor the root mean square of all."]}, "run_times": {"this_calculation": ["VASP, vdW-DF2 forces in one displaced cell for Γ phonons, 4 runs (2 atoms): from 31 s (7×7×7 k-mesh) to 57 s (10×10×10 k-mesh) on 16 vCPUs (AMD EPYC), summing to 2.7 min."]}}